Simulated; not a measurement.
{"material": "amorphous As₂₄Ge₁₃Te₆₃", "family": "selector and phase-change alloys", "design": {"base": "Te", "second": "As", "second_percent": 24, "third": "Ge", "third_percent": 13, "fourth": null, "fourth_percent": 0}, "nominal_atomic_percent": {"As": 24.0, "Ge": 13.0, "Te": 63.0}, "method": "One cell of this glass, which learned potentials quenched from the melt and DFT then relaxed. One cell's values scatter about the glass's. The melts were cooled under a load, which was chosen to bring six trial glasses near their measured densities. So fast a quench leaves more disorder than a real glass has, and the composition may really crystallise or unmix. The cells were relaxed in r²SCAN+rVV10 at one k-point, without spin, first by VASP and then more tightly by our DFT code, which moved this cell's atoms by up to 0.57 Å. The density, the neighbours, the spectrum and HSE06's levels are our DFT code's, of the cells as it left them. The moduli, the formation energy and any dielectric constant are VASP's, of the cells as VASP had left them. A cell counts as relaxed if no force is over 0.15 eV/Å. A learned potential proposes how the ions follow a strain or a field, and directions in which it slides are pinned. That can leave one cell's modulus a fifth too high. The moduli are Voigt's averages, an upper bound. Neighbours are counted within 0.4 Å of the sum of their covalent radii but not across four-membered rings, and their means are over the atoms. The mean bond length averages each kind of bond's median. The formation energy is from the elements' crystals and molecules, whose runs had their own cutoff and k-meshes, with no correction. The electrons' responses are plain r²SCAN's. The spectrum is our DFT code's, of independent electrons on a 2×2×2 mesh, with the empty bands raised by HSE06's shift. Tauc's line is fitted where α is 100,000 to 400,000 per cm. The index is at 1550 nm, from that spectrum alone. The index leaves out the defects' absorption, below the Tauc gap or under 0.25 eV in r²SCAN. From that cut up to the foot of the range of Tauc's fit, or to 0.2 eV above the cut if that is higher, ε₂ is capped by a curve of Tauc's form, (1 − cut/E)², which is scaled to meet the spectrum there, so that ε₂ falls to zero with no step. That shape is a choice. The cut, and the share of ε₂ that the cap keeps, are the whole glass's. A nearly gapless cell's index can be a fifth from the others'. In plain r²SCAN this cell's gap is 0.60 eV at Γ, but 0.38 eV on the spectrum's mesh, so a gap at Γ overstates its band gap.", "check_against_measurements": {"summary": "Against measurements on chalcogenide films and glasses, this method's mean error, and its root-mean-square error in a change, were: density 3% low and 4% (32 cases, and 1 with no value); Young's modulus 14% low and 20% (32 cases); index 7% high and 11% (18 cases); dielectric constant κ 4% high and 24% (8 cases, and 2 with no value); Tauc gap 22% low and 29% (27 cases). Over amorphous materials of all sorts, they were 1% high and 2% for 50 bond lengths, and 1% high and 13% for 53 coordination numbers. Between like materials the Tauc gap did no better than predicting no change. There were too few cases to judge dielectric constant κ. No formation energy or thermal conductivity was compared. The check didn't have the cap on the spectrum, or our DFT code's relaxation, spectra and levels, so the errors with those are untested.", "properties": {"density": {"bar": "met", "least_change_taken_as_resolved": "10%"}, "Young's modulus": {"bar": "missed, with an error in a change of 20%, against a bar of 13% and 44% for predicting no change", "least_change_taken_as_resolved": "22%"}, "refractive index": {"bar": "missed, with an error in a change of 11%, against a bar of 3.5% and 22% for predicting no change", "least_change_taken_as_resolved": "13%"}, "mean bond length": {"bar": "missed, with an error in a change of 2.7% among films, against a bar of 2% and 22% for predicting no change", "least_change_taken_as_resolved": "4%"}, "mean coordination number": {"bar": "missed, with an error in a change of 13% (15% among films), against a bar of 10% and 69% for predicting no change", "least_change_taken_as_resolved": "17%"}}, "failed": {"Tauc gap, between like materials": "an error in a change of 29%, against a bar of 9% and 24% for predicting no change"}}, "atoms_in_the_cell": {"As": 24, "Ge": 13, "Te": 63}, "density_g_per_cm3": 5.293, "youngs_modulus_gpa": null, "mean_coordination": 2.56, "mean_bond_length_angstrom": 2.648, "formation_energy_ev_per_atom": 0.082, "refractive_index": 4.062, "tauc_gap_ev": 0.771, "bulk_modulus_gpa": null, "shear_modulus_gpa": null, "hse06_gap_between_levels_at_gamma_ev": 0.927, "failures": ["It gave no response to a field. As VASP had left it, its gap in r²SCAN is under 0.25 eV, which is too narrow for a finite field."], "structure_from_the_learned_potential": {"cubic_cell_side_angstrom": 14.812, "positions_angstrom": {"As": [[4.475, 4.297, 8.803], [8.697, 0.275, 0.026], [3.858, 8.493, 0.955], [12.054, 1.727, 4.699], [9.72, 13.295, 11.383], [3.314, 4.828, 0.898], [7.227, 8.357, 13.859], [7.238, 0.279, 5.927], [12.894, 8.952, 0.928], [8.191, 11.469, 2.676], [9.345, 8.832, 0.331], [5.156, 6.421, 0.499], [10.518, 7.75, 13.236], [11.426, 1.043, 9.496], [9.795, 10.058, 3.937], [7.643, 9.659, 11.753], [11.814, 1.229, 0.877], [4.936, 2.196, 7.542], [11.863, 14.558, 11.557], [12.478, 2.91, 2.563], [5.655, 5.919, 2.9], [8.924, 6.79, 1.67], [1.149, 2.724, 4.329], [11.922, 3.844, 6.056]], "Ge": [[8.42, 8.059, 3.726], [13.6, 4.064, 10.721], [3.206, 9.916, 7.579], [10.41, 5.004, 4.477], [5.342, 9.216, 10.878], [7.962, 2.606, 5.679], [4.734, 12.608, 9.312], [0.52, 7.882, 7.048], [0.492, 10.934, 2.329], [2.74, 1.014, 9.772], [11.506, 7.488, 7.923], [6.925, 5.901, 11.342], [12.547, 12.619, 0.378]], "Te": [[12.134, 3.503, 14.36], [5.565, 10.197, 14.739], [9.708, 3.353, 7.483], [6.381, 11.685, 4.555], [5.011, 3.072, 12.827], [14.382, 0.719, 5.133], [6.37, 14.013, 0.413], [4.534, 6.916, 11.924], [3.618, 11.166, 11.233], [8.704, 14.138, 9.001], [2.456, 1.324, 7.2], [2.15, 8.32, 13.664], [8.516, 10.556, 6.181], [1.264, 14.33, 11.301], [8.899, 6.622, 5.849], [8.004, 0.247, 12.306], [11.277, 5.152, 10.666], [13.109, 7.962, 10.255], [2.449, 8.635, 5.422], [5.828, 8.426, 3.784], [3.302, 12.496, 7.162], [12.911, 6.989, 14.012], [10.097, 2.622, 11.21], [8.472, 7.72, 10.182], [8.952, 3.155, 3.322], [10.884, 10.182, 8.085], [1.424, 5.673, 14.107], [14.038, 14.741, 0.373], [0.668, 5.294, 7.475], [9.617, 14.085, 5.859], [0.231, 8.344, 2.241], [3.327, 14.237, 13.173], [5.697, 3.938, 5.663], [6.758, 0.264, 3.213], [7.052, 3.236, 0.054], [5.532, 8.877, 8.255], [3.121, 1.846, 14.468], [2.849, 13.988, 2.202], [12.868, 11.785, 2.85], [13.04, 11.179, 6.645], [2.426, 11.709, 3.881], [7.186, 11.749, 8.84], [4.114, 1.048, 3.778], [13.086, 7.998, 5.73], [1.176, 9.332, 9.145], [11.389, 6.33, 2.445], [0.227, 2.916, 1.891], [11.091, 10.057, 12.133], [9.999, 12.654, 14.519], [13.735, 2.262, 8.847], [13.526, 13.64, 7.982], [3.051, 5.684, 3.384], [13.675, 10.736, 13.645], [6.827, 3.752, 9.853], [1.374, 11.755, 0.038], [13.078, 12.463, 10.49], [0.423, 6.111, 10.487], [2.752, 3.46, 10.707], [9.726, 13.649, 3.084], [8.492, 5.05, 13.334], [14.133, 2.538, 12.738], [5.211, 0.227, 10.04], [14.647, 4.97, 4.758]]}}, "structure_relaxed_by_dft": {"cubic_cell_side_angstrom": 15.011, "positions_angstrom": {"As": [[4.542, 4.39, 8.927], [8.85, 0.249, 0.106], [3.886, 8.705, 0.857], [12.382, 1.57, 4.763], [9.718, 13.757, 11.489], [3.424, 5.045, 0.847], [7.392, 8.603, 13.984], [7.371, 0.082, 6.278], [13.077, 9.074, 0.75], [8.647, 11.364, 2.668], [9.495, 8.911, 0.324], [5.265, 6.682, 0.447], [10.623, 7.911, 13.327], [11.538, 1.27, 9.786], [10.072, 9.955, 4.158], [7.8, 9.898, 11.875], [11.962, 1.352, 0.931], [5.044, 2.281, 7.696], [11.938, 14.877, 11.787], [12.801, 2.867, 2.686], [5.67, 6.308, 2.91], [8.879, 6.838, 1.599], [1.275, 2.767, 4.421], [12.043, 3.732, 6.016]], "Ge": [[8.686, 7.98, 3.779], [13.732, 4.179, 10.905], [3.325, 10.116, 7.732], [10.486, 4.735, 4.351], [5.457, 9.471, 11.051], [8.009, 2.401, 5.74], [4.83, 12.911, 9.443], [0.676, 7.965, 7.08], [0.435, 11.028, 2.299], [2.739, 1.048, 9.995], [12.047, 7.198, 7.785], [6.985, 6.029, 11.542], [12.621, 12.836, 0.348]], "Te": [[12.406, 3.698, 14.68], [5.727, 10.37, 14.992], [9.854, 3.225, 7.443], [6.376, 11.782, 4.007], [5.116, 3.238, 13.018], [14.768, 0.846, 5.407], [6.561, 14.179, 0.554], [4.627, 7.179, 12.106], [3.708, 11.401, 11.338], [8.59, 14.683, 9.147], [2.556, 1.409, 7.409], [2.193, 8.49, 13.779], [8.774, 10.329, 6.37], [1.261, 14.623, 11.66], [9.098, 6.375, 5.808], [8.167, 0.501, 12.576], [11.43, 5.363, 10.822], [13.417, 8.049, 10.145], [2.658, 8.777, 5.546], [6.151, 8.603, 4.201], [3.355, 12.71, 7.309], [12.991, 7.079, 14.097], [10.204, 2.909, 11.477], [8.546, 7.852, 10.367], [9.025, 2.784, 3.366], [10.897, 9.822, 8.161], [1.548, 5.808, 14.225], [14.101, 14.968, 0.389], [0.563, 5.371, 7.543], [9.706, 14.099, 5.878], [0.213, 8.426, 2.011], [3.339, 14.568, 13.475], [5.766, 3.808, 5.648], [6.773, 14.666, 3.527], [7.105, 3.429, 0.09], [5.706, 9.175, 8.448], [3.271, 2.027, 14.71], [2.714, 14.057, 2.274], [12.986, 11.852, 2.772], [12.969, 11.209, 6.874], [2.26, 11.809, 3.963], [7.301, 12.202, 8.9], [4.154, 0.687, 3.925], [13.502, 8.212, 5.673], [1.225, 9.456, 9.202], [11.309, 6.074, 2.24], [0.34, 2.882, 1.992], [11.21, 10.273, 12.372], [10.07, 12.851, 14.73], [13.862, 2.337, 9.05], [12.5, 13.689, 8.004], [3.099, 5.942, 3.336], [13.778, 11.0, 13.743], [6.926, 3.948, 9.945], [1.293, 11.973, 0.057], [13.318, 13.005, 10.564], [0.421, 6.189, 10.649], [2.846, 3.547, 10.851], [9.899, 13.677, 3.12], [8.623, 5.1, 13.485], [14.275, 2.681, 12.946], [5.219, 0.312, 10.304], [14.924, 4.999, 4.817]]}}, "structure_as_vasp_had_left_it": {"cubic_cell_side_angstrom": 14.983, "positions_angstrom": {"As": [[4.591, 4.339, 8.887], [8.845, 0.18, 14.971], [3.929, 8.579, 0.883], [12.27, 1.771, 4.885], [9.716, 13.529, 11.393], [3.415, 4.901, 0.753], [7.383, 8.543, 14.036], [7.456, 0.23, 6.078], [13.081, 9.011, 0.858], [8.318, 11.476, 2.596], [9.509, 8.906, 0.403], [5.271, 6.523, 0.389], [10.61, 7.842, 13.403], [11.421, 1.225, 9.842], [9.879, 10.12, 4.01], [7.825, 9.815, 11.899], [11.858, 1.212, 1.064], [5.056, 2.232, 7.634], [11.844, 14.738, 11.812], [12.623, 2.915, 2.681], [5.736, 5.989, 2.809], [9.094, 6.817, 1.709], [1.207, 2.804, 4.338], [12.123, 3.943, 6.18]], "Ge": [[8.544, 8.071, 3.792], [13.679, 4.163, 10.975], [3.334, 10.003, 7.678], [10.572, 5.032, 4.581], [5.48, 9.388, 11.029], [8.163, 2.582, 5.807], [4.803, 12.816, 9.354], [0.625, 7.944, 7.083], [0.492, 11.005, 2.299], [2.73, 1.031, 9.875], [11.848, 7.405, 7.838], [6.996, 5.964, 11.524], [12.58, 12.73, 0.379]], "Te": [[12.155, 3.537, 14.697], [5.63, 10.329, 14.844], [9.888, 3.441, 7.594], [6.439, 11.842, 4.407], [5.087, 3.099, 12.93], [14.661, 0.905, 5.374], [6.489, 14.234, 0.525], [4.62, 7.086, 12.036], [3.7, 11.308, 11.267], [8.687, 14.493, 9.051], [2.54, 1.44, 7.289], [2.209, 8.408, 13.791], [8.48, 10.74, 6.139], [1.222, 14.556, 11.49], [8.991, 6.613, 5.92], [8.109, 0.302, 12.441], [11.374, 5.337, 10.884], [13.368, 8.058, 10.184], [2.644, 8.627, 5.529], [5.973, 8.508, 3.659], [3.413, 12.592, 7.174], [12.962, 6.987, 14.196], [10.166, 2.871, 11.573], [8.578, 7.787, 10.369], [9.142, 3.139, 3.43], [10.868, 10.027, 8.11], [1.5, 5.731, 14.19], [14.043, 14.889, 0.477], [0.571, 5.352, 7.553], [9.796, 14.148, 5.771], [0.284, 8.387, 2.074], [3.275, 14.455, 13.337], [5.826, 3.83, 5.645], [6.888, 0.175, 3.321], [7.158, 3.116, 14.979], [5.735, 9.077, 8.408], [3.177, 1.928, 14.61], [2.899, 14.03, 2.252], [12.996, 11.766, 2.812], [13.005, 11.263, 6.805], [2.44, 11.72, 3.867], [7.291, 12.039, 8.941], [4.21, 0.899, 3.811], [13.403, 8.236, 5.697], [1.24, 9.418, 9.203], [11.553, 6.423, 2.561], [0.199, 2.954, 1.933], [11.181, 10.156, 12.332], [10.039, 12.677, 14.684], [13.766, 2.28, 9.145], [12.81, 13.763, 8.002], [3.13, 5.728, 3.267], [13.756, 10.942, 13.727], [6.942, 3.838, 9.984], [1.281, 11.964, 0.034], [13.259, 12.891, 10.598], [0.396, 6.171, 10.643], [2.855, 3.51, 10.798], [9.864, 13.67, 3.034], [8.513, 5.138, 13.608], [14.186, 2.671, 13.06], [5.211, 0.252, 10.189], [14.873, 5.043, 4.807]]}}, "notes_on_the_results": {"why_null": "Values of youngs_modulus_gpa, bulk_modulus_gpa and shear_modulus_gpa that aren't known to be sound are left out."}, "run_times": ["melt and quench on a learned NEP in LAMMPS, and an anneal on PET-MAD-S 1.6, 6 runs (100 atoms): 1,277 to 1,502 s each on 4 vCPUs (AMD EPYC).", "r²SCAN+rVV10 relaxation in our DFT code, 6 runs (100 atoms): 113 to 308 s each on 8 vCPUs (AMD EPYC, Intel Xeon).", "r²SCAN optical spectrum and HSE06 levels in our DFT code, 6 runs (100 atoms): 127 to 503 s each on 16 vCPUs (AMD EPYC, Intel Xeon)."]}